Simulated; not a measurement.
{"formula": "TiGeO3", "space_group": "I4/m", "property": "electric field gradients and quadrupole couplings", "method": {"name": "r²SCAN+U+rVV10 (U = 1.4 eV on Ti)", "program": "dft", "known_error": "In our tests on 74 crystals, none a known magnet or with a U, 83 quadrupole couplings lay typically 10% from the measured ones, but small ones can be far off, and in four salts with nearly degenerate d orbitals Fe's Mössbauer splittings were mostly 1.6 to 3 times too large."}, "notes": ["The gradients are for atoms at rest. Vzz is the tensor's principal value of largest size. A coupling is the size of eQVzz/h, for the isotope's tabulated quadrupole moment Q (Stone, IAEA, INDC(NDS)-0833, 2021). A site's number counts its element's sites in the structure's order.", "The remaining notes are on the crystal's structure and ground state.", "In our tests on oxides, the gap in r²SCAN with a U missed measured ones by 0.5 eV on average, and was about as often too wide as too narrow."], "structure": {"cell": {"a": 12.173, "c": 3.691}, "sites": [["Ti", "8h", 0.0351, 0.3535, 0], ["Ge", "8h", 0.3118, 0.3607, 0], ["O", "8h", 0.0547, 0.763, 0], ["O", "8h", 0.1048, 0.5259, 0], ["O", "8h", 0.1744, 0.2959, 0]], "relaxed_in": "r²SCAN+U+rVV10 (U = 1.4 eV on Ti)", "starting_structure": "a guess, made by putting other elements into another crystal's structure, and relaxing or resizing it with learned potentials"}, "values": {"sites": {"Ti": {"Vzz_1e21_V_per_m2": 3.6, "asymmetry": 0.16, "Vzz_axis": "at right angles to c", "isotope": "49Ti", "quadrupole_coupling_size_MHz": 21.5, "highest_NQR_line_MHz": 4.6}, "Ge": {"Vzz_1e21_V_per_m2": -23.6, "asymmetry": 0.21, "isotope": "73Ge", "quadrupole_coupling_size_MHz": 112, "highest_NQR_line_MHz": 18.6}, "O1": {"Vzz_1e21_V_per_m2": 5.17, "asymmetry": 0.75, "isotope": "17O", "quadrupole_coupling_size_MHz": 3.2, "highest_NQR_line_MHz": 0.882}, "O2": {"Vzz_1e21_V_per_m2": -2.59, "asymmetry": 0.24, "isotope": "17O", "quadrupole_coupling_size_MHz": 1.61, "highest_NQR_line_MHz": 0.476}, "O3": {"Vzz_1e21_V_per_m2": 5.19, "asymmetry": 0.32, "isotope": "17O", "quadrupole_coupling_size_MHz": 3.21, "highest_NQR_line_MHz": 0.945}}}, "ground_state": {"method": "r²SCAN+U+rVV10", "program": "dft", "energy_above_hull_meV_per_atom": 195, "magnetic_order": "none"}, "notes_on_the_results": {"notes": ["The remaining notes are on the crystal's structure and ground state.", "Another structure of this formula, one from the Materials Project in space group R-3, lies 76 meV per atom below the crystal."]}, "run_times": {"this_property": ["r²SCAN+U+rVV10 single point with electric field gradients (20 atoms, 135 k-points): 11 s on 16 vCPUs (AMD EPYC)."]}}